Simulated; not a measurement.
{"formula": "Mo6Fe7", "space_group": "R-3m", "property": "electric field gradients and quadrupole couplings", "method": {"name": "r²SCAN", "program": "dft", "known_error": "In our tests on 74 crystals, none a known magnet or with a U, 83 quadrupole couplings lay typically 10% from the measured ones, but small ones can be far off, and in four salts with nearly degenerate d orbitals Fe's Mössbauer splittings were mostly 1.6 to 3 times too large."}, "notes": ["The gradients are for atoms at rest. Vzz is the tensor's principal value of largest size. A coupling is the size of eQVzz/h, for the isotope's tabulated quadrupole moment Q (Stone, IAEA, INDC(NDS)-0833, 2021). A site's number counts its element's sites in the structure's order.", "The gradients are those of the magnetic state, whose order, uneven filling of the orbitals or slight distortion can give a site a gradient or an asymmetry that the structure's symmetry forbids. Where it makes a site's atoms differ, the largest is given. An NQR line leaves out the hyperfine field of that order, which would split it.", "The remaining notes are on the crystal's structure and ground state.", "r²SCAN puts the magnetic metals Cr, Fe and Co too low in energy beside many of their compounds, so one that has been made can seem unstable, most of all where that element is among its competing phases.", "r²SCAN can give a metal moments that are too large, or that the real one lacks, and can choose the wrong order."], "caution": "Some of these results are doubtful; see the notes after them.", "values": {"sites": {"Mo1": {"Vzz_1e21_V_per_m2": -2.5, "asymmetry": 0.0, "Vzz_axis": "along c", "isotope": "95Mo", "quadrupole_coupling_size_MHz": 1.33, "highest_NQR_line_MHz": 0.4}, "Mo2": {"Vzz_1e21_V_per_m2": 1.0, "asymmetry": 0.0, "Vzz_axis": "along c (towards a neighbouring Mo)", "isotope": "95Mo", "quadrupole_coupling_size_MHz": 0.534, "highest_NQR_line_MHz": 0.16}, "Mo3": {"Vzz_1e21_V_per_m2": 6.89, "asymmetry": 0.0, "Vzz_axis": "along c (towards a neighbouring Mo)", "isotope": "95Mo", "quadrupole_coupling_size_MHz": 3.66, "highest_NQR_line_MHz": 1.1}, "Fe1": {"Vzz_1e21_V_per_m2": -5.15, "asymmetry": 0.0}, "Fe2": {"Vzz_1e21_V_per_m2": -2.42, "asymmetry": 0.44}}}, "structure": {"cell": {"a": 4.793, "c": 26.052}, "sites": [["Mo", "6c", 0, 0, 0.1682], ["Mo", "6c", 0, 0, 0.3499], ["Mo", "6c", 0, 0, 0.4537], ["Fe", "3a", 0, 0, 0], ["Fe", "18h", 0.1656, 0.8344, 0.7429]], "relaxed_in": "r²SCAN", "starting_structure": "a calculated one from the Materials Project"}, "ground_state": {"method": "r²SCAN", "program": "dft", "energy_above_hull_meV_per_atom": 129, "magnetic_order": "antiferromagnetic"}, "notes_on_the_results": {"notes": ["By Löwdin's projections, Mo1's d orbitals hold 5.34 electrons, and dxy + dx²−y² − (dxz + dyz)/2 − dz² is 0.00, with z along the axis of Vzz; Mo2's d orbitals hold 5.38 electrons, and dxy + dx²−y² − (dxz + dyz)/2 − dz² is −0.01, with z along the axis of Vzz; Mo3's d orbitals hold 5.40 electrons, and dxy + dx²−y² − (dxz + dyz)/2 − dz² is −0.09, with z along the axis of Vzz. These counts move charge from anions to cations, so they compare only between sites with like neighbours, and to about 0.03 electron. A positive imbalance makes Vzz more positive, but uneven p orbitals, which aren't counted, often outweigh it.", "At Fe1 and Fe2, a coarser mesh of k-points may change the gradient by up to a quarter, or by 0.04 × 10²¹ V/m² where it is small."]}, "run_times": {"this_property": ["r²SCAN single point with electric field gradients, 2 runs (26 atoms, spin-polarised): 61 s (196 k-points) and 80 s (289 k-points) on 16 vCPUs (AMD EPYC).", "r²SCAN single point (26 atoms, 289 k-points, spin-polarised): 1.8 min on 16 vCPUs (AMD EPYC).", "Together these used 66 vCPU-minutes."]}}